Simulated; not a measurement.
{"formula": "GdMg2Cu9", "space_group": "P6_3/mmc", "property": "a calculation that gave no result", "of": {"calculation": "the analysis of the Fermi level"}, "method": {"name": "the analysis of the Fermi level, for the crystal as relaxed in r²SCAN", "program": "dft"}, "notes": ["The remaining notes are on the crystal's structure and ground state.", "r²SCAN can choose the wrong magnetic order in a metal."], "caution": "The crystal's structure or ground state is in some doubt; see the notes after the results.", "structure": {"cell": {"a": 4.976, "c": 16.021}, "sites": [["Gd", "2c", "1/3", "2/3", 0.25], ["Mg", "4f", "1/3", "2/3", 0.0319], ["Cu", "2a", 0, 0, 0], ["Cu", "2b", 0, 0, 0.25], ["Cu", "2d", "1/3", "2/3", 0.75], ["Cu", "12k", 0.1678, 0.3356, 0.6232]], "relaxed_in": "r²SCAN", "starting_structure": "a calculated one from the Open Quantum Materials Database"}, "ground_state": {"method": "r²SCAN", "program": "dft", "energy_above_hull_meV_per_atom": 0, "magnetic_order": "antiferromagnetic", "kind_of_order_is_decided_in_this_method": false}, "notes_on_the_results": {"notes": ["The DFT code has no result, since this run didn't finish.", "The remaining notes are on the crystal's structure and ground state.", "The magnetic order is undecided, since the lowest states are too close to rank with confidence."]}, "run_times": {"this_calculation": ["r²SCAN single point with density of states (48 atoms, 7×7×7 k-mesh, 14×14×14 k-mesh for the density of states, spin-polarised): 38 min on 32 vCPUs (AMD EPYC).", "r²SCAN single point with density of states, out of memory (48 atoms, 11×11×11 k-mesh, 14×14×14 k-mesh for the density of states, spin-polarised): 38 s on 16 vCPUs (AMD EPYC).", "Together these used 20 vCPU-hours."]}}